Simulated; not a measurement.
{"formula": "TiNiRuPt", "space_group": "Pmmm", "property": "magnetic moments under pressure", "method": {"name": "r²SCAN, from cells of slightly less and more volume with the shape and atoms relaxed, at 0 K", "program": "dft", "known_error": "In our tests of r²SCAN on three strongly magnetic metals, the net moment's fall with pressure was within 12% of the measured one in two of them, but three times too small in YFe₂, and in 29 crystals whose d ln m/d ln V was 1 or more, another meta-GGA found no magnetic order in half, and typically differed by a factor of two in the rest."}, "notes": ["The values leave out spin–orbit coupling."], "caution": "Some of these results are doubtful; see the notes after them.", "structure": {"cell": {"a": 3.611, "b": 3.788, "c": 3.947}, "sites": [["Ti", "1a", 0, 0, 0], ["Ni", "1g", 0, 0.5, 0.5], ["Ru", "1f", 0.5, 0.5, 0], ["Pt", "1d", 0.5, 0, 0.5]], "relaxed_in": "r²SCAN", "starting_structure": "a calculated one from the Alexandria database"}, "values": {"log_moment_slope_with_log_volume": null, "hydrostatic_bulk_modulus_GPa": 212}, "ground_state": {"method": "r²SCAN", "program": "dft", "energy_above_hull_meV_per_atom": 50, "magnetic_order": "ferromagnetic", "kind_of_order_is_decided_in_this_method": false}, "notes_on_the_results": {"notes": ["With 2% less and more volume (steps of 0.02 in ln V), and the shape and atoms relaxed, in the same magnetic order, the pressure changes by +4.90 and −3.60 GPa, which is a bulk modulus of 212 GPa. Each 1% of volume changes a by 0.28%, b by 0.43% and c by 0.29%.", "The integral of the spin density's size, which is 0.25 μB per atom, changes by −27.58% when squeezed and by +76.43% when stretched. Those make no single slope, as where the spin state changes. The squeezed side alone gives a d ln m/d ln V of 13.79 and the stretched side 38.21, and neither counts as a result.", "The remaining notes are on the crystal's structure and ground state.", "The magnetic order is undecided, since the lowest states are too close to rank with confidence. DFT often gives a metal weak moments that the real one lacks, so this one's may not be real."]}, "run_times": {"this_property": ["r²SCAN relaxation in a fixed cell, 8 runs (4 atoms, 3,744 k-points, spin-polarised, 1 step): 24 to 74 s each on 16 vCPUs (Intel Xeon), summing to 5.0 min."]}}